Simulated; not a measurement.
{"formula": "Fe2TiO4", "space_group": "P2_1", "property": "magnetic ordering temperature, exchange couplings and magnons", "method": {"name": "r²SCAN linear response, with a classical Monte Carlo", "program": "The DFT code and UppASD 6.0.2"}, "notes": ["These values belong to the calculated collinear order, which may well not be the real one, and another order would have others.", "The spins are turned slightly, with all the electrons free to relax, and the energy is mapped on E = −Σ J e·e over pairs of unit vectors, so a positive J favours parallel spins.", "The response leaves out the U with which the crystal was relaxed.", "The model leaves out anisotropy, which can hold a collinear order against a small gain.", "The Curie–Weiss temperature is much rougher than an ordering temperature, and can have the wrong sign where couplings compete.", "A coupling's neighbours are the number of such pairs that an atom of its first site has, on average.", "With the same couplings, quantum spins S would have mean-field and Curie–Weiss temperatures (S + 1)/S times as large as these classical ones.", "An element's sites are numbered as they come in the structure.", "The remaining notes are on the crystal's structure and ground state.", "In our tests on oxides, the gap in r²SCAN with a U missed measured ones by 0.5 eV on average, and was about as often too wide as too narrow.", "r²SCAN+U can choose the wrong magnetic order, or give one to a crystal that really has none.", "With a U, an order of the d orbitals can distort a crystal far more than it really does."], "caution": "Some of these results are doubtful; see the notes after them.", "structure": {"cell": {"a": 2.986, "b": 9.948, "c": 5.068, "beta": 95.42}, "sites": [["Fe", "2a", 0.0209, 0, 0.2829], ["Fe", "2a", 0.2085, 0.3571, 0.2221], ["Ti", "2a", 0.4225, 0.6977, 0.2362], ["O", "2a", 0.0413, 0.2822, 0.5549], ["O", "2a", 0.1122, 0.1555, 0.0003], ["O", "2a", 0.3782, 0.8856, 0.0462], ["O", "2a", 0.4139, 0.5412, 0.4429]], "relaxed_in": "r²SCAN+U (U = 2.5 eV on Fe and 1.4 eV on Ti)", "starting_structure": "a calculated one from the Materials Project"}, "values": {"neel_temperature_K": 62, "mean_field_temperature_K": 250, "curie_weiss_temperature_K": -300, "model_keeps_the_order": false, "magnon_bandwidth_meV": null, "mean_spins_with_what_they_induce_μB": {"Fe1": 3.93, "Fe2": 3.91}, "chief_couplings": [{"pair": "Fe1–Fe2", "distance_Å": 2.95, "neighbours": 1, "spins": "parallel", "J_meV": -6.6}, {"pair": "Fe1–Fe2", "distance_Å": 3.02, "neighbours": 1, "spins": "opposed", "J_meV": -1.3}, {"pair": "Fe1–Fe2", "distance_Å": 3.54, "neighbours": 1, "spins": "parallel", "J_meV": 0.7}, {"pair": "Fe1–Fe2", "distance_Å": 3.61, "neighbours": 1, "spins": "opposed", "J_meV": -2.0}, {"pair": "Fe1–Fe2", "distance_Å": 3.87, "neighbours": 1, "spins": "opposed", "J_meV": -29.4}, {"pair": "Fe1–Fe2", "distance_Å": 4.5, "neighbours": 1, "spins": "opposed", "J_meV": -6.7}, {"pair": "Fe1–Fe1", "distance_Å": 2.99, "neighbours": 2, "spins": "opposed", "J_meV": -4.9}, {"pair": "Fe1–Fe1", "distance_Å": 5.45, "neighbours": 2, "spins": "parallel", "J_meV": -1.5}, {"pair": "Fe2–Fe2", "distance_Å": 2.99, "neighbours": 2, "spins": "opposed", "J_meV": -23.4}]}, "measured": ["Measured on Fe2TiO4 (ulvöspinel, Fd-3m): Néel temperature 120 K (approximate).", "Measured on Fe2TiO4 (ulvospinel, Fd-3m): Néel temperature 120 K."], "ground_state": {"method": "r²SCAN+U", "program": "dft", "energy_above_hull_meV_per_atom": 45, "magnetic_order": "antiferromagnetic"}, "notes_on_the_results": {"notes": ["In this calculation it is an insulator.", "All of one atom's couplings add up to: Fe1 +40.3, Fe2 +78.3 meV. In such a sum each counts as positive where it favours this order. The model fades them out between 7 and 14 Å, and each sum is of the faded ones, though the chief couplings are given whole. In the model, parallel spins lie 68 meV per spin above this order, with the structure held.", "Cooled in UppASD, the model ends in another collinear order, 0.24 meV per spin below this order. That gain is 0.8% of the cooled state's energy. In that state the Fe1–Fe2 pairs at 3.02 Å that are opposed in this order have a mean cosine of +1.00, and the Fe1–Fe1 pairs at 5.45 Å that are parallel in this order have a mean cosine of −1.00.", "In a classical Monte Carlo (UppASD) the cooled state orders at 62 K, against 250 K in mean field. That state isn't the collinear order that was calculated, but is nearly level with it and has no net moment either, so its temperatures are taken for the crystal's. In one direction its order has next to no stiffness, since its layers or chains are hardly coupled or since couplings cancel, and a lone layer or chain of such spins never quite orders. So the Monte Carlo's figure is only an estimate: the temperature at which the order spreads across the finite sample that was simulated, or across one of its layers. Whether and where the real crystal orders would depend on its anisotropy and on quantum fluctuations, which are left out.", "The response is on a k-mesh of 108 points, with a smearing of 0.05 eV.", "For Cr, Mn, Fe and Ni, r²SCAN's couplings are usually too strong (judging by Alaei et al., arXiv:2504.15764). Classical spins order too low, which partly hides that in the temperature.", "The remaining notes are on the crystal's structure and ground state.", "The crystal's relaxation began in space group Cmc2_1 with 14 atoms in the primitive cell, and didn't keep that symmetry.", "Another structure of this formula, one built by analogy with a form of Mn₂TiO₄, in space group P4_3, lies 40 meV per atom below the crystal.", "Another structure of this formula, in space group C2/m, lies 34 meV per atom below the crystal.", "The lowest calculated mixture of competing phases rests on the fitted energy of Fe, with which that metal's compounds are usually off by 0.1 eV for each of its atoms, and seldom by over 0.3. Alloys and other metal-rich compounds of Fe are left out in r²SCAN+U, and one of them might lower the mixture."]}, "run_times": {"this_property": ["r²SCAN single point (28 atoms, 48 k-points, spin-polarised, light settings): 42 s on 16 vCPUs (Intel Xeon).", "r²SCAN single point with exchange couplings (28 atoms, 108 k-points, spin-polarised): 6.5 min on 16 vCPUs (Intel Xeon).", "UppASD, classical Heisenberg Monte Carlo temperature scan with the model's ground state (8 spins and 1,188 couplings per cell, supercells of some thousands of spins): 4.6 min on 2 vCPUs (AMD EPYC).", "Together these used 2.1 vCPU-hours."]}}